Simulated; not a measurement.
{"formula": "TiAgAu", "space_group": "P4/nmm", "property": "Mössbauer parameters", "of": {"nucleus": "197Au"}, "method": {"name": "r²SCAN", "program": "dft", "known_error": "Those of linear gold(I) were 11 to 38% too small, and those of square-planar gold(III) up to 1.9 mm/s off, most of all where the measured one is near zero."}, "notes": ["Spin–orbit coupling is left out, which can move the gradients at and beside Au. In our tests it moved some heavy elements' by next to nothing, and Bi's in Bi₂Se₃ by over half.", "The line was fitted to shifts from −1.47 to +2.45 mm/s, so one outside that range may be further off."], "structure": {"origin_choice": 2, "cell": {"a": 3.304, "c": 9.347}, "sites": [["Ti", "2c", 0.25, 0.25, 0.0873], ["Ag", "2c", 0.25, 0.25, 0.4171], ["Au", "2c", 0.25, 0.25, 0.761]], "relaxed_in": "r²SCAN", "starting_structure": "a calculated one from the Alexandria database"}, "values": {"sites": {"Au": {"isomer_shift_mm_per_s": null, "quadrupole_splitting_mm_per_s": -2.12, "Vzz_1e21_V_per_m2": -20.0, "asymmetry": 0, "Vzz_axis": "along c (towards a neighbouring Ti)"}}}, "ground_state": {"method": "r²SCAN", "program": "dft", "energy_above_hull_meV_per_atom": 50, "magnetic_order": "none"}, "notes_on_the_results": {"notes": ["The parameters are for atoms at rest. Velocities are for the γ ray of 77.3 keV. The splitting has the sign of eQVzz, for the ground level's tabulated quadrupole moment Q of +547 mb (Stone, IAEA, INDC(NDS)-0833, 2021).", "At Au the isomer shift comes out as +4.58 mm/s.", "By Löwdin's projections in the DFT code, Au's d orbitals hold 9.62 electrons, and dxy + dx²−y² − (dxz + dyz)/2 − dz² is +0.01, with z along the axis of Vzz. These counts move charge from anions to cations, so they compare only between sites with like neighbours, and to about 0.03 electron. A positive imbalance makes Vzz more positive, but uneven p orbitals, which aren't counted, often outweigh it.", "The isomer shift is against a source in Pt, from the density at the nucleus by a straight line that is fitted to the measured shifts of 12 sites. It misses those by nearly a fifth of their range, so the shift isn't given as a value."]}, "run_times": {"this_property": ["r²SCAN single point with electric field gradients (6 atoms, 3,888 k-points): 31 s on 4 vCPUs (Intel Xeon).", "r²SCAN single point with electric field gradients on a coarser k-mesh as a check (6 atoms, 1,800 k-points): 62 s on 4 vCPUs (Intel Xeon).", "r²SCAN single point (6 atoms, 864 k-points): 15 s on 4 vCPUs (AMD EPYC).", "Together these used 7.2 vCPU-minutes."]}}